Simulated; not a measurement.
{"formula": "BaCu2SnSe3S", "space_group": "P1", "property": "band gap", "method": {"name": "HSE06, without phonons or spin–orbit coupling, but for the values that name the coupling", "program": "dft", "known_error": "In our tests on 80 compounds of Cu or Ag, HSE06 missed the measured gap by 0.35 eV on average, and was usually too narrow."}, "notes": ["The change that spin–orbit coupling makes to the gap is from HSE06 made self-consistent with it."], "caution": "The crystal's structure or ground state is in some doubt; see the notes after the results.", "structure": {"cell": {"a": 6.521, "b": 6.429, "c": 6.501, "alpha": 60.07, "beta": 60.65, "gamma": 78.35}, "sites": [["Ba", "1a", 0, 0, 0], ["Cu", "1a", 0.3842, 0.7871, 0.3246], ["Cu", "1a", 0.6174, 0.2176, 0.5267], ["Sn", "1a", 0.4935, 0.4871, 1.0019], ["Se", "1a", 0.1437, 0.4969, 0.4133], ["Se", "1a", 0.4964, 0.8526, 0.582], ["Se", "1a", 0.8414, 0.4907, 0.0769], ["S", "1a", 0.4998, 0.1378, 0.9413]], "relaxed_in": "r²SCAN+rVV10", "starting_structure": "a calculated one from the Open Quantum Materials Database"}, "values": {"band_gap_eV": 1.75, "gap_type": "direct", "valence_top_at": "Γ", "conduction_bottom_at": "Γ", "least_direct_gap_eV": 1.75, "band_gap_with_spin_orbit_eV": 1.73, "least_direct_gap_with_spin_orbit_eV": 1.73}, "measured": ["Measured on Cu2BaSnSe3S (P31): band gap 1.55 eV."], "ground_state": {"method": "r²SCAN+rVV10", "program": "dft", "energy_above_hull_meV_per_atom": 35, "band_gap_eV": 0.98, "band_gap_with_spin_orbit_eV": 0.98, "magnetic_order": "none"}, "notes_on_the_results": {"notes": ["The remaining notes are on the crystal's structure and ground state.", "The crystal's relaxation moved far from the starting structure."]}, "run_times": {"this_property": ["HSE06 single point with band energies (8 atoms, 80 k-points, bands at 4 k-points): 56 s on 16 vCPUs (AMD EPYC).", "HSE06 single point (8 atoms, 3×3×3 k-mesh): 13 s on 16 vCPUs (AMD EPYC).", "HSE06+SOC single point (8 atoms, 3×3×3 k-mesh): 3.8 min on 16 vCPUs (Intel Xeon).", "Together these used 79 vCPU-minutes."]}}